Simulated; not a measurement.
{"property": "core-level binding energies and their shifts (XPS)", "surface": "hydroxylated α-Al₂O₃(0001), with 15.3 bridging OH per nm²", "species": "IMe (1,3-dimethylimidazol-2-ylidene), adsorbed whole. No atom of it is within bonding distance of the surface, and it has no ordinary hydrogen bond.", "structure_from": "r²SCAN+rVV10 in our DFT code relaxed it, after a search with a learned potential. It's the lowest structure found in which the adsorbate stays whole, and its reactions, which may lead lower, weren't searched for. In that functional it lies at -0.90 eV from the clean slab and the free adsorbate.", "series": ["Core levels after adsorption of IMe on hydroxylated crystalline oxides, changing the oxide", "Core levels after adsorption of IMe on the metals, nitrides and oxides that meet in selective deposition, changing the surface"], "slab": "The slab was cut from the bulk crystal, with 4 Al–O₃–Al layers, of which the lowest is held. Each outer Al was replaced by three H. Its back is bare and relaxed. Here its cell has 49 Al, 84 O, 29 H, 5 C and 2 N in all, on 1.37 nm², which makes 0.73 of the added species per nm².", "definition": "A binding energy is the energy that takes one electron out of that atom's core shell, with the other electrons relaxed and the nuclei held, as in the main line of an X-ray photoelectron spectrum (XPS). It counts from the clean face's vacuum level, with the substrate's own lines held where they are on the clean face, as spectra are aligned in practice. A measured spectrum counts from the sample's Fermi level, and so lies several eV lower, so it's the distances between the lines here, the substrate's included, that compare with one. A shift is this line less the other, so that a positive one is a higher binding energy. Its initial-state part is the change in the depth of the shell's Kohn–Sham level without a hole, and its final-state part is the rest, which is negative where the hole is better screened. Satellites, multiplets and vibrations are left out.", "method": "Plane-wave PAW DFT in VASP 6.6.1, in r²SCAN, HSE06 and PBEsol, all on that one structure, with a cutoff of 450 eV, real-space projectors, Gaussian smearing of 0.05 eV, the Γ point, and the Coulomb kernel cut off across the vacuum. The PAW files are Al_GW, O, H, C and N_GW. Each energy is the difference of two self-consistent total energies, with and without the hole (ΔSCF). The hole is spherical and has no spin, and the rest of the core is frozen. The runs have no spin. The electron leaves the slab. Our own classical correction turns the thin slab, with a hole in every cell, into a thick solid with one hole. It treats the hole as a charge in a layered dielectric (after Komsa and Pasquarello, Phys. Rev. Lett. 110, 095505, 2013), whose permittivity is the slab's own answer to a field in r²SCAN. With a hole the bands' fillings are held, with few or no empty bands, so VASP's warnings of too few bands and of their order are expected. The energy is minimised until a step gains under 3 meV, or for at most 16 steps (twice, if those still gain over 30), in PBEsol from the ground state's orbitals, and then in each other functional from the last one's. That aims at the state which grows out of the ground state, though where the hole pulls an empty level down, electrons can drift into it. Charges are Bader's, from critic2, and count the hole's own. They're only a rough guide to a shift, since a hole makes its atom's basin swell, and the border between two atoms of one element moves easily. So a species' gain of Bader electrons overstates what the hole draws from the slab, most of all where its atom is bonded to the surface. A bond here is a distance within about 0.4 Å of the sum of two covalent radii.", "scale": "The calculation gives only differences, so each functional is made to match one measured line of each element, which no shift depends on: N 1s at 405.52 eV in NH3 gas (as given by Jana and Herbert, 2023); C 1s at 290.84 eV in CH4 gas (as given by Wang and Chong, 2025); Al 2p3/2 at 72.7 eV from the Fermi level in aluminium (as given by Preobrajenski et al., 2021), with HSE06 made to match r²SCAN on AlCl3 gas instead; O 1s at 539.9 eV in H2O gas (as given by Ozaki et al., 2016). ", "known_errors": "Our lab check was on OH, water and small molecules on oxides, half of them on TiO₂. r²SCAN missed 14 measured shifts between two lines of one element in one sample by 0.30 eV on average, or 11% of their mean size (HSE06 by 0.31 eV and PBEsol by 0.29 eV), and by 1.1 at most, and had the right sign in 14 of the 14 of 0.2 eV or more. It missed 4 distances between lines of unlike elements by 0.34 eV on average, or 0.16% (HSE06 by 0.26 eV and PBEsol by 0.53 eV), and by 0.5 at most. That met our own marks. The scale of Al is set in a metallic crystal, and carries over to other materials less well. On such scales r²SCAN's binding energies of gases were off from measurements by -0.1 to +0.1 eV for Sn, -1.2 to -0.3 eV for Ti, -1.1 to -0.3 eV for Cr, +0.3 to +0.4 eV for Fe and +0.2 to +0.9 eV for Co (at most 0.3%), and no other element was tested. A distance between such a line and another element's has that error too, and shifts between like compounds should be surer. On the molecules by which we chose the PAW files, r²SCAN's shifts differed on average from those of all-electron PySCF, whose whole core relaxes, by 0.04 eV for N (1%; 8 molecules; 0.02 eV in the final-state part alone), 0.05 eV for C (1%; 10 molecules; 0.03 eV in the final-state part alone), 0.15 eV for Al (6%; 6 molecules; 0.09 eV in the final-state part alone) and 0.03 eV for O (2%; 8 molecules; 0.05 eV in the final-state part alone). In tests on a few insulators and semiconductors, a line moved by 0.03 eV on average and 0.16 at most with the holes twice as far apart, at the same coverage (21 holes, in PBEsol); by 0.03 eV on average and 0.10 at most with a thicker slab (9 holes, in PBEsol); by 0.01 eV on average and 0.08 at most with a finer k-mesh (15 holes, in PBEsol); by 0.03 eV on average and 0.13 at most with a cutoff of 600 eV and exact projectors (9 holes, in r²SCAN). Between our thin slabs of one compound, the distance of the substrate's own lines from each other varies by up to about 0.4 eV (0.7 in SrTiO₃). No shift of a surface species from a free molecule was checked against measurements, and such a one also has the error of the face's vacuum level. The lines are for this coverage, and include the field of the species in the other cells. In three PBEsol tests outside metals, a quarter of the coverage moved a line by 0.14 to 0.37 eV, or 14 to 27% of the species' change to the vacuum level. A line also depends on its structure: bonds 0.02 Å shorter moved one molecule's Hf 4f by 0.22 eV.", "substrate": {"about": "Its own lines are of a hole on one atom near the clean slab's middle, which is only 4 Å under its outermost atoms, moved by their initial-state shifts to the mean of that element's atoms there.", "binding_energy_eV": {"Al 2p3/2": {"r²SCAN": 77.52, "HSE06": 77.42, "PBEsol": 77.28}, "O 1s": {"r²SCAN": 534.24, "HSE06": 534.16, "PBEsol": 534.34}}, "standard_deviation_of_those_atoms'_levels_in_r²SCAN_eV": {"Al": 0.13, "O": 0.04}, "electronic_permittivity_in_the_slab's_middle_in_r²SCAN": 3.1, "change_of_the_vacuum_level_from_the_clean_face's_in_r²SCAN_eV": -0.56}, "lines": [{"line": "N 1s", "atom": "N1", "which_is": "N in IMe (which has no bond to the surface), bonded to 3 C", "atoms_like_it_with_itself": 2, "bond_lengths_ang": {"C": [1.36, 1.38, 1.45]}, "height_over_the_clean_face's_outermost_heavy_atom_ang": 3.6, "binding_energy_eV": {"r²SCAN": 405.55, "HSE06": 405.56, "PBEsol": 405.67}, "shifts": [{"from": "free IMe's N bonded to 3 C", "eV": {"r²SCAN": -0.26, "HSE06": -0.28, "PBEsol": -0.3}, "initial-state_part_in_r²SCAN_eV": 0.53, "final-state_part_in_r²SCAN_eV": -0.79}], "in_r²SCAN": {"bader_charge_without_and_with_the_hole_e": [-1.35, -1.23], "species'_gain_of_bader_electrons_with_the_hole": 0.08, "correction_for_the_hole's_images_already_included_eV": 2.72}}, {"line": "C 1s", "atom": "C2", "which_is": "C in IMe (which has no bond to the surface), bonded to 2 N", "atoms_like_it_with_itself": 1, "bond_lengths_ang": {"N": [1.36, 1.36]}, "height_over_the_clean_face's_outermost_heavy_atom_ang": 2.7, "binding_energy_eV": {"r²SCAN": 289.82, "HSE06": 289.98, "PBEsol": 289.94}, "shifts": [{"from": "free IMe's C bonded to 2 N", "eV": {"r²SCAN": -0.23, "HSE06": -0.27, "PBEsol": -0.25}, "initial-state_part_in_r²SCAN_eV": 0.63, "final-state_part_in_r²SCAN_eV": -0.86}], "in_r²SCAN": {"bader_charge_without_and_with_the_hole_e": [0.82, 0.0], "species'_gain_of_bader_electrons_with_the_hole": 0.12, "correction_for_the_hole's_images_already_included_eV": 2.71}}, {"line": "C 1s", "atom": "C3", "which_is": "C in IMe (which has no bond to the surface), bonded to 3 H and N", "atoms_like_it_with_itself": 2, "bond_lengths_ang": {"H": [1.09, 1.09, 1.09], "N": [1.45]}, "height_over_the_clean_face's_outermost_heavy_atom_ang": 3.1, "binding_energy_eV": {"r²SCAN": 290.96, "HSE06": 290.98, "PBEsol": 290.9}, "shifts": [{"from": "free IMe's C bonded to 3 H and N", "eV": {"r²SCAN": -0.79, "HSE06": -0.79, "PBEsol": -0.83}, "initial-state_part_in_r²SCAN_eV": 0.05, "final-state_part_in_r²SCAN_eV": -0.84}], "in_r²SCAN": {"bader_charge_without_and_with_the_hole_e": [0.33, -0.77], "species'_gain_of_bader_electrons_with_the_hole": 0.07, "range_of_the_like_atoms'_initial-state_shifts_from_this_one_eV": [0.0, 0.07], "correction_for_the_hole's_images_already_included_eV": 2.67}}, {"line": "C 1s", "atom": "C4", "which_is": "C in IMe (which has no bond to the surface), bonded to H, C and N", "atoms_like_it_with_itself": 2, "bond_lengths_ang": {"H": [1.08], "C": [1.36], "N": [1.38]}, "height_over_the_clean_face's_outermost_heavy_atom_ang": 4.9, "binding_energy_eV": {"r²SCAN": 290.64, "HSE06": 290.7, "PBEsol": 290.69}, "shifts": [{"from": "free IMe's C bonded to H, C and N", "eV": {"r²SCAN": -0.24, "HSE06": -0.25, "PBEsol": -0.27}, "initial-state_part_in_r²SCAN_eV": 0.47, "final-state_part_in_r²SCAN_eV": -0.71}], "in_r²SCAN": {"bader_charge_without_and_with_the_hole_e": [0.47, -0.8], "species'_gain_of_bader_electrons_with_the_hole": 0.08, "correction_for_the_hole's_images_already_included_eV": 2.8}}], "agreement_of_the_functionals": {"shifts_whose_sign_they_agree_on": 4, "shifts_whose_sign_they_disagree_on": 0, "their_mean_span": "0.04 eV, or 10% of the shifts' mean size"}, "structure": {"about": "In Å, with z along the outward normal. The atoms with lines are numbered, and the rest of the species and the slab's nearest atoms follow.", "cell_ang": [[12.576, 0.0, 0.0], [-6.288, 10.891, 0.0], [0.0, 0.0, 23.0]], "atoms": ["N1 0.00 0.00 0.00", "C2 0.21 -1.03 -0.85", "C3 -0.44 1.32 -0.44", "C4 0.58 -1.66 1.30", "C 0.90 -3.38 -0.50", "N 0.58 -2.05 -0.03", "C 0.21 -0.36 1.32", "H 1.79 -3.75 0.01", "H 0.07 -4.07 -0.29", "H 1.07 -3.32 -1.57", "H 0.85 -2.33 2.10", "H 0.10 0.34 2.13", "H 0.02 2.08 0.20", "H -0.13 1.47 -1.47", "H -1.52 1.40 -0.38", "H 0.12 -0.74 -2.65", "O 1.60 -2.55 -3.57", "H -0.82 -2.60 -2.71", "O 0.74 2.11 -3.57", "H -1.37 0.89 -3.45", "H 1.37 -5.56 -2.78", "O -1.79 1.76 -3.56", "H -0.67 3.77 -2.76", "H 2.33 -1.92 -3.53", "O 0.91 -5.23 -3.56", "O -0.09 -0.50 -3.60", "O -0.95 -2.99 -3.58", "H 1.49 2.72 -3.55", "H 3.73 -4.28 -2.71", "Al 2.01 -4.08 -4.46", "Al 1.12 0.57 -4.47", "H 2.79 0.30 -2.70", "O 3.55 -4.55 -3.61", "H -1.22 -5.08 -3.51", "H -2.04 -0.62 -3.51", "O -0.92 4.14 -3.61", "H -4.04 0.71 -2.74", "Al 0.22 -2.03 -4.78", "Al -0.65 2.66 -4.80"]}, "run_times": ["the ground state of a slab in VASP, in PBEsol and then r²SCAN and then HSE06, with its answer to a field (169 atoms): 1,416 s on 16 vCPUs (AMD EPYC).", "a core hole of a slab in VASP, in PBEsol and then r²SCAN and then HSE06, 4 runs (169 atoms): 799 to 1,553 s each on 16 vCPUs (AMD EPYC, Intel Xeon)."]}